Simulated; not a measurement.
{"formula": "Na2CeCrSe4", "space_group": "P2/m", "property": "electric field gradients and quadrupole couplings", "method": {"name": "r²SCAN", "program": "dft", "known_error": "In our tests on 74 crystals, none a known magnet or with a U, 83 quadrupole couplings lay typically 10% from the measured ones, but small ones can be far off, and in four salts with nearly degenerate d orbitals Fe's Mössbauer splittings were mostly 1.6 to 3 times too large."}, "notes": ["The gradients are for atoms at rest. Vzz is the tensor's principal value of largest size. A coupling is the size of eQVzz/h, for the isotope's tabulated quadrupole moment Q (Stone, IAEA, INDC(NDS)-0833, 2021). A site's number counts its element's sites in the structure's order.", "Spin–orbit coupling is left out, which can move the gradients at and beside Ce. In our tests it moved some heavy elements' by next to nothing, and Bi's in Bi₂Se₃ by over half.", "The gradients are those of the magnetic state, whose order, uneven filling of the orbitals or slight distortion can give a site a gradient or an asymmetry that the structure's symmetry forbids. Where it makes a site's atoms differ, the largest is given. An NQR line leaves out the hyperfine field of that order, which would split it.", "The remaining notes are on the crystal's structure and ground state.", "r²SCAN leaves the 4f electron of trivalent Ce at the Fermi level, which can make an insulator a metal. A partly filled 4f shell has several states in r²SCAN, and a calculation can end in one that is up to 0.1 eV per atom above the lowest.", "Without a U, r²SCAN can turn an insulating sulfide or selenide with moments into a metal, as r²SCAN did GaV₄S₈ in our tests, though most such metals had no gap in HSE06 either.", "r²SCAN can give a metal moments that are too large, or that the real one lacks, and can choose the wrong order."], "caution": "Some of these results are doubtful; see the notes after them.", "values": {"sites": {"Na1": {"Vzz_1e21_V_per_m2": -0.16, "asymmetry": 0.64, "Vzz_axis": "at 51° to its shortest bond (to Se)", "isotope": "23Na", "quadrupole_coupling_size_MHz": 0.407, "highest_NQR_line_MHz": 0.217}, "Na2": {"Vzz_1e21_V_per_m2": -0.38, "asymmetry": 0.73, "Vzz_axis": "at 39° to its shortest bond (to Se)", "isotope": "23Na", "quadrupole_coupling_size_MHz": 0.952, "highest_NQR_line_MHz": 0.516}, "Ce": {"Vzz_1e21_V_per_m2": null}, "Cr": {"Vzz_1e21_V_per_m2": -1.59, "asymmetry": 0.33, "isotope": "53Cr", "quadrupole_coupling_size_MHz": 5.78, "highest_NQR_line_MHz": 2.94}, "Se1": {"Vzz_1e21_V_per_m2": 15.7, "asymmetry": 0.17}, "Se2": {"Vzz_1e21_V_per_m2": -16.9, "asymmetry": 0.3}}}, "structure": {"cell": {"a": 6.946, "b": 4.058, "c": 7.307, "beta": 108.74}, "sites": [["Na", "1a", 0, 0, 0], ["Na", "1e", 0.5, 0.5, 0], ["Ce", "1f", 0, 0.5, 0.5], ["Cr", "1g", 0.5, 0, 0.5], ["Se", "2m", 0.2686, 0, 0.731], ["Se", "2n", 0.2895, 0.5, 0.2878]], "relaxed_in": "r²SCAN", "starting_structure": "a calculated one from the Alexandria database"}, "ground_state": {"method": "r²SCAN", "program": "dft", "energy_above_hull_meV_per_atom": 91, "magnetic_order": "ferromagnetic", "kind_of_order_is_decided_in_this_method": false}, "notes_on_the_results": {"notes": ["In 10²¹ V/m², Vzz comes out as +3.26 (asymmetry 0.68) at Ce. That isn't given as a value, since the f shell may be partly filled, and this calculation can't be relied on for which of its orbitals are filled.", "At Cr, Se1 and Se2, a coarser mesh of k-points may change the gradient by up to a quarter, or by 0.04 × 10²¹ V/m² where it is small.", "The remaining notes are on the crystal's structure and ground state.", "The magnetic order is undecided, since the lowest states are too close to rank with confidence."]}, "run_times": {"this_property": ["r²SCAN single point with electric field gradients, 2 runs (8 atoms, spin-polarised): 3.2 min (1,008 k-points) and 6.7 min (1,920 k-points) on 16 vCPUs (Intel Xeon)."]}}